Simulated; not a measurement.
{"formula": "Ag3Sc(AsO4)2", "space_group": "C2/m", "property": "band gap under pressure", "method": {"name": "r²SCAN, from cells of slightly less and more volume with the shape and atoms relaxed, at 0 K", "program": "dft", "known_error": "In our tests of r²SCAN on nine mostly stiff crystals without moments, the gap's dE/d ln V was on average 1.0 eV from the measured one and its dE/dP 7 meV per GPa, though a soft crystal's error per GPa can be many times that."}, "notes": ["The remaining notes are on the crystal's structure and ground state.", "r²SCAN puts Cu's and Ag's filled d levels too high, so such a compound's gap is typically 0.8 to 1.5 eV too narrow, and can close."], "caution": "Some of these results are doubtful; see the notes after them.", "structure": {"cell": {"a": 9.068, "b": 5.736, "c": 7.207, "beta": 94.28}, "sites": [["Ag", "2a", 0, 0, 0], ["Ag", "4i", 0.3265, 0, 0.8006], ["Sc", "2c", 0, 0, 0.5], ["As", "4i", 0.3407, 0, 0.2904], ["O", "4i", 0.2281, 0, 0.4659], ["O", "4i", 0.2403, 0, 0.0852], ["O", "8j", 0.0442, 0.2647, 0.7003]], "relaxed_in": "r²SCAN", "starting_structure": "a calculated one, made by putting other elements into a structure from the Materials Project or the Crystallography Open Database and relaxing it with the learned potential PET-OMat"}, "values": {"gap_slope_with_pressure_meV_per_GPa": -7.3, "gap_slope_with_log_volume_eV": 0.71, "least_direct_gap_slope_with_log_volume_eV": 0.12, "hydrostatic_bulk_modulus_GPa": 98.2}, "ground_state": {"method": "r²SCAN", "program": "dft", "energy_above_hull_meV_per_atom": 17, "band_gap_eV": 1.43, "magnetic_order": "none"}, "notes_on_the_results": {"notes": ["With 2% less and more volume (steps of 0.02 in ln V), and the shape and atoms relaxed, the pressure changes by +2.08 and −1.85 GPa, which is a bulk modulus of 98.2 GPa. Each 1% of volume changes a by 0.24%, b by 0.37% and c by 0.40%, and the angles too.", "The r²SCAN gap changes by −14 meV when squeezed and by +15 meV when stretched, so dE/d ln V is 0.71 eV and dE/dP is −7.3 meV per GPa.", "The least direct gap changes by −2 meV when squeezed and by +3 meV when stretched, so its dE/d ln V is 0.12 eV and its dE/dP is −1.2 meV per GPa.", "A slope of under 1 eV in the volume is within the method's error, so even its sign is unsure."]}, "run_times": {"this_property": ["r²SCAN relaxation in a fixed cell, 9 runs (14 atoms, 200 k-points): from 14 s (2 steps) to 25 s (5 steps) on 16 vCPUs (AMD EPYC), summing to 2.9 min.", "r²SCAN single point with band energies, 3 runs (14 atoms, 48 k-points, bands at 55 k-points): 12 to 16 s each on 4 vCPUs (AMD EPYC), summing to 42 s.", "Together these used 49 vCPU-minutes."]}}